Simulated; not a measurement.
{"formula": "ZrTe", "space_group": "Pnma", "property": "core-level shift in X-ray photoemission", "of": {"line": "Te 3d", "reference": "NiTe₂, in space group 164"}, "method": {"name": "r²SCAN without spin–orbit coupling, with a core electron lifted to the Fermi level on one atom in a supercell of 32 atoms, and the valence electrons relaxed (ΔSCF). Our own script subtracts the reference crystal's result", "program": "VASP 6.6.1", "known_error": "In our tests on 43 lines of metals it missed the measured shifts by 0.3 eV on average, and Pd's and Pt's in intermetallics were about 0.6 too high."}, "notes": ["A positive shift is a higher binding energy than the reference's. The initial-state part is from the level's depth in the ground state, and the screening part is positive where the hole is screened less well than in the reference. Satellites, vibrations and surfaces are left out.", "The level's depth is from the crystal's own cell, and the screening part from two runs of the supercell with the same settings, with the hole and without. There the hole's atom is a species of its own, and the others may have softer PAW files.", "The reference was calculated at its measured structure.", "The remaining notes are on the crystal's structure and ground state.", "A real form can lie above another if it is made at high pressure or temperature. DFT can also misrank two forms, as r²SCAN puts rutile above anatase, and hcp Co above bcc."], "values": {"binding_energy_from_the_fermi_level_eV": 573.27, "binding_energy_shift_eV": 0.65, "initial_state_part_eV": 0.0, "screening_part_eV": 0.65, "counted_from": "the Fermi level", "reference_counted_from": "the Fermi level"}, "structure": {"cell": {"a": 7.438, "b": 3.812, "c": 6.993}, "sites": [["Zr", "4c", 0.0076, 0.25, 0.1876], ["Te", "4c", 0.2087, 0.25, 0.5752]], "relaxed_in": "r²SCAN", "starting_structure": "a measured one from the Crystallography Open Database"}, "ground_state": {"method": "r²SCAN", "program": "our DFT code", "energy_above_hull_meV_per_atom": 25, "magnetic_order": "none"}, "notes_on_the_results": {"notes": ["The remaining notes are on the crystal's structure and ground state.", "The crystal lies 25 meV per atom above another structure of this formula, a measured one (COD 1541211) in space group P-6m2."]}, "run_times": {"this_property": ["VASP, r²SCAN ground state with its core levels, 2 runs: 87 s (3 atoms, 3,757 k-points) and 90 s (8 atoms, 450 k-points) on 16 vCPUs (AMD EPYC).", "VASP, r²SCAN ΔSCF core-level binding energy from a ground state and a core-hole run, 2 runs: 6.2 min (32 atoms, 3×3×3 k-mesh) and 10 min (54 atoms, 25 k-points) on 16 vCPUs.", "Together these used 5.1 vCPU-hours.", "Its runs, timed or not, include those on its reference."]}}